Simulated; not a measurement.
{"material": "β-Al₀.₂₅Ga₁.₇₅O₃/β-Al₀.₇₅Ga₁.₂₅O₃ on β-Ga₂O₃(010)", "family": "junctions of β-Ga₂O₃'s alloys", "design": {"substrate": "beta-Ga2O3", "face": "010", "first": "beta-Al0.25Ga1.75O3", "second": "beta-Al0.75Ga1.25O3"}, "junction": "β-Al₀.₂₅Ga₁.₇₅O₃/β-Al₀.₇₅Ga₁.₂₅O₃ on β-Ga₂O₃(010)", "structure": "β-gallia", "substrate": "β-Ga₂O₃", "face": "(010)", "method": {"program": "dft", "version": "0.2.0 for most permittivities and relaxations of superlattices", "settings": "PAW at 520 eV. Each layer is relaxed in r²SCAN as a strained bulk crystal. Its band edges are those of a dielectric-dependent hybrid, which is PBE0 with its share of exact exchange set once to the inverse of the layer's electronic permittivity in r²SCAN. r²SCAN adds the shifts from a finer k-mesh and from spin–orbit coupling. The potentials at the atoms of an r²SCAN superlattice line up the two layers, whose middles are held while the interfaces relax, and the barriers are the mean of its two interfaces'."}, "check_against_measurements": {"summary": "The barrier for electrons was compared with 10 measured junctions of β-(Al,Ga)₂O₃ on β-Ga₂O₃ (Bhuiyan et al., 2020, 2021 and 2023; Wakabayashi et al., 2018), each a valence offset from photoemission plus measured gaps, with up to 52% Al, which was rounded to eighths. Its mean error was 0.07 eV in a value and 0.12 eV in a change between two junctions, but nine of the ten come from one laboratory and are uncertain by 0.15 to 0.2 eV, and four are on (100), which isn't offered here since its calculated value depends by up to 0.2 eV on where the alloy's cell is cut. The barrier for holes, on which the type of alignment rests, failed its check, and the face's effect, alloys with In or more Al, other substrates and the gaps are unchecked.", "properties": {"barrier for electrons": {"bar": "met", "least_change_taken_as_resolved": "0.2 eV"}}, "failed": {"barrier for holes": "an error in a change of 0.133 eV, against a bar of 0.06 and 0.125 for predicting no change"}}, "warnings": "An alloy is one small ordered cell, the interfaces are undoped, and the atoms don't vibrate. Whether a layer could be grown, or would relax its strain, separate or take another structure, is untested.", "definitions": "The barrier for electrons is the second layer's conduction edge less the first's, and that for holes is the first's valence edge less the second's. Of the four methods, the last is the result, and the only one that the check against measurements speaks of. The substrate only sets the lattice in the plane. Strain is positive under tension, against a lattice that in an alloy is interpolated linearly between calculated ones.", "barriers_from_the_first_layer_into_the_second_eV": {"r²SCAN": {"electrons": 0.48, "holes": -0.129}, "HSE06": {"electrons": 0.458, "holes": -0.099}, "dielectric-dependent hybrid": {"electrons": 0.523, "holes": 0.018}, "that hybrid with spin–orbit coupling": {"electrons": 0.523, "holes": 0.018}}, "calculated_alignment": "between straddling and staggered, as one barrier is under 0.1 eV", "layers": [{"material": "β-Al₀.₂₅Ga₁.₇₅O₃", "is_an_ordered_model_of_an_alloy": true, "strains_along_the_cell_vectors_in_the_plane_percent": [0.41, 0.46], "principal_strains_in_the_plane_percent": [0.41, 0.48], "strain_along_the_growth_percent": -0.43, "mean_bonds_A": {"Al–O": 1.945, "Ga–O": 1.997, "Ga–O in tetrahedra": 1.846}, "electronic_permittivity_r2scan": 3.67, "share_of_exact_exchange": 0.272, "orbitals_of_the_edges_r2scan": {"valence": {"O 2p": 0.985, "Ga 4p": 0.006, "Ga 3d": 0.006}, "conduction": {"O 2s": 0.312, "O 2p": 0.026, "Al 3s": 0.039, "Ga 4s": 0.607, "Ga 4p": 0.015}}, "gap_eV": {"r²SCAN": 3.154, "HSE06": 4.292, "dielectric-dependent hybrid": 5.239, "that hybrid with spin–orbit coupling": 5.24}, "structure_before_relaxing_A": {"symbols": ["O", "O", "O", "O", "O", "O", "O", "O", "O", "O", "O", "O", "Al", "Ga", "Ga", "Ga", "Ga", "Ga", "Ga", "Ga"], "cell": [[5.809, 0.0, 0.0], [-2.925066, 11.899769, 0.0], [0.0, 0.0, 3.014985]], "positions": [[0.156354, 1.963462, 0.0], [2.764431, 2.05866, 0.0], [0.04208, 5.902285, 0.0], [2.841854, 5.997484, 0.0], [0.119503, 9.841109, 0.0], [2.72758, 9.936307, 0.0], [4.304387, 0.047599, 1.507493], [1.582036, 3.891225, 1.507493], [4.190113, 3.986423, 1.507493], [-1.306179, 7.913346, 1.507493], [1.301898, 8.008545, 1.507493], [-1.420453, 11.85217, 1.507493], [2.990452, 4.045922, 0.0], [-0.106518, 7.853848, 0.0], [1.356015, 1.903963, 1.507493], [1.527919, 9.995806, 1.507493], [4.354899, 1.070979, 0.0], [-1.470965, 10.82879, 0.0], [-0.008432, 4.878905, 1.507493], [2.892366, 7.020864, 1.507493]]}, "structure_after_relaxing_A": {"symbols": ["O", "O", "O", "O", "O", "O", "O", "O", "O", "O", "O", "O", "Al", "Ga", "Ga", "Ga", "Ga", "Ga", "Ga", "Ga"], "cell": [[5.809, 0.0, 0.0], [-2.925066, 11.899769, 0.0], [0.0, 0.0, 3.009877]], "positions": [[0.160487, 1.993425, 0.0], [2.79136, 2.129432, 0.0], [0.03143, 5.880489, 0.0], [2.842587, 5.92308, 0.0], [0.115785, 9.829417, 0.0], [2.735962, 9.956781, 0.0], [4.311138, 0.058715, 1.504938], [1.615019, 3.909708, 1.504938], [4.132336, 4.01775, 1.504938], [-1.324289, 7.877501, 1.504938], [1.308981, 7.993755, 1.504938], [-1.411767, 11.883042, 1.504938], [2.973799, 4.062206, 0.0], [-0.103024, 7.811971, 0.0], [1.385064, 1.917858, 1.504938], [1.520453, 10.008525, 1.504938], [4.359147, 1.108296, 0.0], [-1.46156, 10.830242, 0.0], [-0.025392, 4.829126, 1.504938], [2.881826, 6.976373, 1.504938]]}}, {"material": "β-Al₀.₇₅Ga₁.₂₅O₃", "is_an_ordered_model_of_an_alloy": true, "strains_along_the_cell_vectors_in_the_plane_percent": [1.24, 1.39], "principal_strains_in_the_plane_percent": [1.22, 1.45], "strain_along_the_growth_percent": -1.25, "mean_bonds_A": {"Al–O": 1.943, "Ga–O": 1.996, "Ga–O in tetrahedra": 1.851}, "electronic_permittivity_r2scan": 3.47, "share_of_exact_exchange": 0.288, "orbitals_of_the_edges_r2scan": {"valence": {"O 2p": 0.985, "Ga 4p": 0.005}, "conduction": {"O 2s": 0.302, "O 2p": 0.054, "Al 3s": 0.13, "Ga 4s": 0.495, "Ga 4p": 0.018}}, "gap_eV": {"r²SCAN": 3.505, "HSE06": 4.651, "dielectric-dependent hybrid": 5.781, "that hybrid with spin–orbit coupling": 5.781}, "structure_before_relaxing_A": {"symbols": ["O", "O", "O", "O", "O", "O", "O", "O", "O", "O", "O", "O", "Al", "Al", "Al", "Ga", "Ga", "Ga", "Ga", "Ga"], "cell": [[5.809, 0.0, 0.0], [-2.925066, 11.899769, 0.0], [0.0, 0.0, 2.967325]], "positions": [[0.156354, 1.963462, 0.0], [2.764431, 2.05866, 0.0], [0.04208, 5.902285, 0.0], [2.841854, 5.997484, 0.0], [0.119503, 9.841109, 0.0], [2.72758, 9.936307, 0.0], [4.304387, 0.047599, 1.483662], [1.582036, 3.891225, 1.483662], [4.190113, 3.986423, 1.483662], [-1.306179, 7.913346, 1.483662], [1.301898, 8.008545, 1.483662], [-1.420453, 11.85217, 1.483662], [2.990452, 4.045922, 0.0], [-0.106518, 7.853848, 0.0], [1.356015, 1.903963, 1.483662], [1.527919, 9.995806, 1.483662], [4.354899, 1.070979, 0.0], [-1.470965, 10.82879, 0.0], [-0.008432, 4.878905, 1.483662], [2.892366, 7.020864, 1.483662]]}, "structure_after_relaxing_A": {"symbols": ["O", "O", "O", "O", "O", "O", "O", "O", "O", "O", "O", "O", "Al", "Al", "Al", "Ga", "Ga", "Ga", "Ga", "Ga"], "cell": [[5.809, 0.0, 0.0], [-2.925066, 11.899769, 0.0], [0.0, 0.0, 2.95376]], "positions": [[0.21836, 1.962715, 0.0], [2.754704, 2.111545, -0.0], [0.033759, 5.935364, -0.0], [2.833933, 5.91884, 0.0], [0.085036, 9.783703, 0.0], [2.744145, 9.946777, -0.0], [4.305986, 0.058262, 1.47688], [1.589529, 3.864084, 1.47688], [4.138182, 4.002829, 1.47688], [-1.268801, 7.844284, 1.47688], [1.271935, 7.977441, 1.47688], [-1.406892, 11.941722, 1.47688], [2.953981, 4.054633, -0.0], [-0.094406, 7.811038, 0.0], [1.396392, 1.922382, 1.47688], [1.501408, 10.006443, 1.47688], [4.375224, 1.144055, -0.0], [-1.46109, 10.853336, -0.0], [-0.026263, 4.848927, 1.47688], [2.89422, 7.009311, 1.47688]]}}], "superlattice": {"thicknesses_A": {"β-Al₀.₂₅Ga₁.₇₅O₃": 10.5, "β-Al₀.₇₅Ga₁.₂₅O₃": 10.3}, "atoms_held": [2, 5, 9, 12, 16, 19, 22, 25, 29, 32, 36, 39, 44, 47, 50, 53, 58, 61, 64, 67, 71, 74, 78, 81, 85, 88, 93, 96, 100, 103, 107, 110, 113, 116, 121, 124, 127, 130, 135, 138], "structure_before_relaxing_A": {"symbols": ["O", "O", "O", "O", "O", "O", "O", "O", "O", "O", "O", "O", "O", "O", "O", "O", "O", "O", "O", "O", "O", "O", "O", "O", "O", "O", "O", "O", "O", "O", "O", "O", "O", "O", "O", "O", "O", "O", "O", "O", "O", "O", "Al", "Al", "Al", "Al", "Ga", "Ga", "Ga", "Ga", "Ga", "Ga", "Ga", "Ga", "Ga", "Ga", "Ga", "Ga", "Ga", "Ga", "Ga", "Ga", "Ga", "Ga", "Ga", "Ga", "Ga", "Ga", "Ga", "Ga", "O", "O", "O", "O", "O", "O", "O", "O", "O", "O", "O", "O", "O", "O", "O", "O", "O", "O", "O", "O", "O", "O", "O", "O", "O", "O", "O", "O", "O", "O", "O", "O", "O", "O", "O", "O", "O", "O", "O", "O", "O", "O", "Al", "Al", "Al", "Al", "Al", "Al", "Al", "Al", "Al", "Al", "Al", "Ga", "Ga", "Ga", "Ga", "Ga", "Ga", "Ga", "Ga", "Ga", "Ga", "Ga", "Ga", "Ga", "Ga", "Ga", "Ga", "Ga"], "cell": [[5.809, 0.0, 0.0], [-2.925066, 11.899769, 0.0], [0.0, 0.0, 20.87273]], "positions": [[0.160487, 1.993425, 0.0], [0.160487, 1.993425, 3.009877], [0.160487, 1.993425, 6.019754], [0.160487, 1.993425, 9.029631], [2.79136, 2.129432, 3.009877], [2.79136, 2.129432, 6.019754], [2.79136, 2.129432, 9.029631], [0.03143, 5.880489, 0.0], [0.03143, 5.880489, 3.009877], [0.03143, 5.880489, 6.019754], [0.03143, 5.880489, 9.029631], [2.842587, 5.92308, 3.009877], [2.842587, 5.92308, 6.019754], [2.842587, 5.92308, 9.029631], [0.115785, 9.829417, 0.0], [0.115785, 9.829417, 3.009877], [0.115785, 9.829417, 6.019754], [0.115785, 9.829417, 9.029631], [2.735962, 9.956781, 3.009877], [2.735962, 9.956781, 6.019754], [2.735962, 9.956781, 9.029631], [4.311138, 0.058715, 1.504938], [4.311138, 0.058715, 4.514815], [4.311138, 0.058715, 7.524692], [1.615019, 3.909708, 1.504938], [1.615019, 3.909708, 4.514815], [1.615019, 3.909708, 7.524692], [1.615019, 3.909708, 10.534569], [4.132336, 4.01775, 1.504938], [4.132336, 4.01775, 4.514815], [4.132336, 4.01775, 7.524692], [-1.324289, 7.877501, 1.504938], [-1.324289, 7.877501, 4.514815], [-1.324289, 7.877501, 7.524692], [-1.324289, 7.877501, 10.534569], [1.308981, 7.993755, 1.504938], [1.308981, 7.993755, 4.514815], [1.308981, 7.993755, 7.524692], [-1.411767, 11.883042, 1.504938], [-1.411767, 11.883042, 4.514815], [-1.411767, 11.883042, 7.524692], [-1.411767, 11.883042, 10.534569], [2.973799, 4.062206, 0.0], [2.973799, 4.062206, 3.009877], [2.973799, 4.062206, 6.019754], [2.973799, 4.062206, 9.029631], [-0.103024, 7.811971, 3.009877], [-0.103024, 7.811971, 6.019754], [-0.103024, 7.811971, 9.029631], [1.385064, 1.917858, 1.504938], [1.385064, 1.917858, 4.514815], [1.385064, 1.917858, 7.524692], [1.520453, 10.008525, 1.504938], [1.520453, 10.008525, 4.514815], [1.520453, 10.008525, 7.524692], [1.520453, 10.008525, 10.534569], [4.359147, 1.108296, 0.0], [4.359147, 1.108296, 3.009877], [4.359147, 1.108296, 6.019754], [4.359147, 1.108296, 9.029631], [-1.46156, 10.830242, 3.009877], [-1.46156, 10.830242, 6.019754], [-1.46156, 10.830242, 9.029631], [-0.025392, 4.829126, 1.504938], [-0.025392, 4.829126, 4.514815], [-0.025392, 4.829126, 7.524692], [2.881826, 6.976373, 1.504938], [2.881826, 6.976373, 4.514815], [2.881826, 6.976373, 7.524692], [2.881826, 6.976373, 10.534569], [0.21836, 1.962715, 12.01145], [0.21836, 1.962715, 14.96521], [0.21836, 1.962715, 17.91897], [2.754704, 2.111545, 12.01145], [2.754704, 2.111545, 14.96521], [2.754704, 2.111545, 17.91897], [2.754704, 2.111545, 0.0], [0.033759, 5.935364, 12.01145], [0.033759, 5.935364, 14.96521], [0.033759, 5.935364, 17.91897], [2.833933, 5.91884, 12.01145], [2.833933, 5.91884, 14.96521], [2.833933, 5.91884, 17.91897], [2.833933, 5.91884, 0.0], [0.085036, 9.783703, 12.01145], [0.085036, 9.783703, 14.96521], [0.085036, 9.783703, 17.91897], [2.744145, 9.946777, 12.01145], [2.744145, 9.946777, 14.96521], [2.744145, 9.946777, 17.91897], [2.744145, 9.946777, 0.0], [4.305986, 0.058262, 10.53457], [4.305986, 0.058262, 13.488329], [4.305986, 0.058262, 16.44209], [4.305986, 0.058262, 19.39585], [1.589529, 3.864084, 13.488329], [1.589529, 3.864084, 16.44209], [1.589529, 3.864084, 19.39585], [4.138182, 4.002829, 10.53457], [4.138182, 4.002829, 13.488329], [4.138182, 4.002829, 16.44209], [4.138182, 4.002829, 19.39585], [-1.268801, 7.844284, 13.488329], [-1.268801, 7.844284, 16.44209], [-1.268801, 7.844284, 19.39585], [1.271935, 7.977441, 10.53457], [1.271935, 7.977441, 13.488329], [1.271935, 7.977441, 16.44209], [1.271935, 7.977441, 19.39585], [1.518174, 0.041953, 13.488329], [1.518174, 0.041953, 16.44209], [1.518174, 0.041953, 19.39585], [2.953981, 4.054633, 12.01145], [2.953981, 4.054633, 14.96521], [2.953981, 4.054633, 17.91897], [-0.094406, 7.811038, 12.01145], [-0.094406, 7.811038, 14.96521], [-0.094406, 7.811038, 17.91897], [-0.094406, 7.811038, 0.0], [1.396392, 1.922382, 10.53457], [1.396392, 1.922382, 13.488329], [1.396392, 1.922382, 16.44209], [1.396392, 1.922382, 19.39585], [1.501408, 10.006443, 13.488329], [1.501408, 10.006443, 16.44209], [1.501408, 10.006443, 19.39585], [4.375224, 1.144055, 12.01145], [4.375224, 1.144055, 14.96521], [4.375224, 1.144055, 17.91897], [-1.46109, 10.853336, 12.01145], [-1.46109, 10.853336, 14.96521], [-1.46109, 10.853336, 17.91897], [-1.46109, 10.853336, 0.0], [-0.026263, 4.848927, 10.53457], [-0.026263, 4.848927, 13.488329], [-0.026263, 4.848927, 16.44209], [-0.026263, 4.848927, 19.39585], [2.89422, 7.009311, 13.488329], [2.89422, 7.009311, 16.44209], [2.89422, 7.009311, 19.39585]]}, "structure_after_relaxing_A": {"symbols": ["O", "O", "O", "O", "O", "O", "O", "O", "O", "O", "O", "O", "O", "O", "O", "O", "O", "O", "O", "O", "O", "O", "O", "O", "O", "O", "O", "O", "O", "O", "O", "O", "O", "O", "O", "O", "O", "O", "O", "O", "O", "O", "Al", "Al", "Al", "Al", "Ga", "Ga", "Ga", "Ga", "Ga", "Ga", "Ga", "Ga", "Ga", "Ga", "Ga", "Ga", "Ga", "Ga", "Ga", "Ga", "Ga", "Ga", "Ga", "Ga", "Ga", "Ga", "Ga", "Ga", "O", "O", "O", "O", "O", "O", "O", "O", "O", "O", "O", "O", "O", "O", "O", "O", "O", "O", "O", "O", "O", "O", "O", "O", "O", "O", "O", "O", "O", "O", "O", "O", "O", "O", "O", "O", "O", "O", "O", "O", "O", "O", "Al", "Al", "Al", "Al", "Al", "Al", "Al", "Al", "Al", "Al", "Al", "Ga", "Ga", "Ga", "Ga", "Ga", "Ga", "Ga", "Ga", "Ga", "Ga", "Ga", "Ga", "Ga", "Ga", "Ga", "Ga", "Ga"], "cell": [[5.809, 0.0, 0.0], [-2.925066, 11.899769, 0.0], [0.0, 0.0, 20.87273]], "positions": [[0.189761, 1.973567, -0.041572], [0.159815, 1.993285, 3.006496], [0.160487, 1.993425, 6.019754], [0.192573, 1.975994, 9.082877], [2.789731, 2.132781, 3.006603], [2.79136, 2.129432, 6.019754], [2.77531, 2.121789, 9.070586], [0.035689, 5.934012, 0.021042], [0.033055, 5.88621, 3.016702], [0.03143, 5.880489, 6.019754], [0.032308, 5.880994, 9.018727], [2.849266, 5.932027, 3.004659], [2.842587, 5.92308, 6.019754], [2.839399, 5.924488, 9.028046], [0.090638, 9.780946, 0.011584], [0.112849, 9.824243, 3.008384], [0.115785, 9.829417, 6.019754], [0.110587, 9.833588, 9.027487], [2.735311, 9.943684, 3.009414], [2.735962, 9.956781, 6.019754], [2.744038, 9.954961, 9.026051], [4.310612, 0.061141, 1.507896], [4.311138, 0.058715, 4.514815], [4.319132, 0.068093, 7.529473], [1.61014, 3.911571, 1.506353], [1.615019, 3.909708, 4.514815], [1.61241, 3.904642, 7.527321], [1.592646, 3.863138, 10.52422], [4.138939, 4.014351, 1.507084], [4.132336, 4.01775, 4.514815], [4.131092, 4.006294, 7.526469], [-1.291877, 7.85803, 1.451275], [-1.324289, 7.877501, 4.514815], [-1.324903, 7.876813, 7.528803], [-1.296125, 7.857069, 10.576552], [1.293633, 7.987066, 1.461727], [1.308981, 7.993755, 4.514815], [1.307712, 7.998025, 7.529266], [-1.410739, 11.882647, 1.516529], [-1.411767, 11.883042, 4.514815], [-1.410873, 11.888932, 7.517292], [-1.406132, 11.939773, 10.51273], [2.966472, 4.060799, 0.014141], [2.974082, 4.064852, 3.009309], [2.973799, 4.062206, 6.019754], [2.964565, 4.057274, 9.027407], [-0.110028, 7.812429, 2.995678], [-0.103024, 7.811971, 6.019754], [-0.110096, 7.813569, 9.041966], [1.378072, 1.918595, 1.493632], [1.385064, 1.917858, 4.514815], [1.378084, 1.918107, 7.538141], [1.51211, 10.005445, 1.508814], [1.520453, 10.008525, 4.514815], [1.521408, 10.011521, 7.524963], [1.513589, 10.009206, 10.518856], [4.366748, 1.12501, 0.010479], [4.356268, 1.111947, 3.01215], [4.359147, 1.108296, 6.019754], [4.368096, 1.126168, 9.031579], [-1.466167, 10.827813, 3.014389], [-1.46156, 10.830242, 6.019754], [-1.4615, 10.852581, 9.030569], [-0.02551, 4.84994, 1.504478], [-0.025392, 4.829126, 4.514815], [-0.02951, 4.827384, 7.520554], [2.889855, 6.993415, 1.501681], [2.881826, 6.976373, 4.514815], [2.878824, 6.978987, 7.523487], [2.887582, 6.992159, 10.525467], [0.223236, 1.956738, 12.008455], [0.21836, 1.962715, 14.96521], [0.220467, 1.955245, 17.915687], [2.758288, 2.108941, 12.005392], [2.754704, 2.111545, 14.96521], [2.757088, 2.111836, 17.919392], [2.773813, 2.122117, -0.028323], [0.035298, 5.932031, 11.997856], [0.033759, 5.935364, 14.96521], [0.036641, 5.934527, 17.922652], [2.827948, 5.912616, 12.008107], [2.833933, 5.91884, 14.96521], [2.83231, 5.923112, 17.922264], [2.835893, 5.919792, 0.013002], [0.087361, 9.787337, 12.007817], [0.085036, 9.783703, 14.96521], [0.084106, 9.781169, 17.922904], [2.744006, 9.963226, 12.004892], [2.744145, 9.946777, 14.96521], [2.743028, 9.949628, 17.924356], [2.735304, 9.956594, 0.01484], [4.306357, 0.056586, 10.520303], [4.305323, 0.062291, 13.484396], [4.305986, 0.058262, 16.44209], [4.29905, 0.050174, 19.399522], [1.589075, 3.861337, 13.483943], [1.589529, 3.864084, 16.44209], [1.590892, 3.867632, 19.39882], [4.130655, 4.014672, 10.52084], [4.1381, 4.004919, 13.483399], [4.138182, 4.002829, 16.44209], [4.138315, 4.019263, 19.401903], [-1.267532, 7.838482, 13.492245], [-1.268801, 7.844284, 16.44209], [-1.263859, 7.839577, 19.397826], [1.291022, 7.987978, 10.565649], [1.273661, 7.977543, 13.489304], [1.271935, 7.977441, 16.44209], [1.275361, 7.974057, 19.399754], [1.521647, 0.040969, 13.484382], [1.518174, 0.041953, 16.44209], [1.519745, 0.037445, 19.410647], [2.953339, 4.052195, 12.002524], [2.953981, 4.054633, 14.96521], [2.955136, 4.059109, 17.923977], [-0.088491, 7.813037, 12.023041], [-0.094406, 7.811038, 14.96521], [-0.093196, 7.80944, 17.916926], [-0.087206, 7.810197, -0.003182], [1.402318, 1.923006, 10.536079], [1.397373, 1.920952, 13.48949], [1.396392, 1.922382, 16.44209], [1.402178, 1.924584, 19.385879], [1.502378, 10.01037, 13.483035], [1.501408, 10.006443, 16.44209], [1.50061, 10.002656, 19.404832], [4.379394, 1.139223, 12.000669], [4.375224, 1.144055, 14.96521], [4.376372, 1.139447, 17.923659], [-1.455352, 10.858493, 12.000179], [-1.46109, 10.853336, 14.96521], [-1.460395, 10.855962, 17.924836], [-1.45945, 10.835412, 0.010829], [-0.025467, 4.834056, 10.523125], [-0.025222, 4.851537, 13.482629], [-0.026263, 4.848927, 16.44209], [-0.021162, 4.853868, 19.406963], [2.894908, 7.00548, 13.484406], [2.89422, 7.009311, 16.44209], [2.898722, 7.005882, 19.405003]]}}, "run_times": ["r²SCAN relaxation of a strained layer in the DFT code, 2 runs (20 atoms): 41 to 64 s each on 16 vCPUs (AMD EPYC).", "r²SCAN bands and permittivity of a strained layer in the DFT code, 2 runs (20 atoms): 255 to 416 s each on 16 vCPUs (AMD EPYC).", "r²SCAN, HSE06, dielectric-dependent hybrid and spin–orbit levels of a strained layer in the DFT code, 2 runs (20 atoms): 111 to 196 s each on 16 vCPUs (Intel Xeon).", "r²SCAN relaxation of the superlattice (140 atoms): 117 s on 16 vCPUs (AMD EPYC)."]}